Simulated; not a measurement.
{"material": "amorphous Ge₂₈Sb₁₉Te₂₈Se₂₅", "family": "selector and phase-change alloys", "design": {"base": "Se", "second": "Te", "second_percent": 28, "third": "Ge", "third_percent": 28, "fourth": "Sb", "fourth_percent": 19}, "nominal_atomic_percent": {"Ge": 28.0, "Sb": 19.0, "Se": 25.0, "Te": 28.0}, "method": "One cell of this glass, which learned potentials quenched from the melt and DFT then relaxed. One cell's values scatter about the glass's. The melts were cooled under a load, which was chosen to bring six trial glasses near their measured densities. So fast a quench leaves more disorder than a real glass has, and the composition may really crystallise or unmix. VASP then calculated the cells in r²SCAN+rVV10 at one k-point, without spin. A learned potential proposes how the ions follow a strain or a field, and directions in which it slides are pinned. That can leave one cell's modulus a fifth too high. The moduli are Voigt's averages, an upper bound. Neighbours are counted within 0.4 Å of the sum of their covalent radii but not across four-membered rings, and their means are over the atoms. The mean bond length averages each kind of bond's median. The formation energy is from the elements' crystals and molecules, with no correction. The electrons' responses are plain r²SCAN's. The spectrum is of independent electrons on a finer mesh, with the empty bands raised by HSE06's shift. Tauc's line is fitted where α is 100,000 to 400,000 per cm. The index is at 1550 nm, from that spectrum alone. The index leaves out the defects' absorption, below the Tauc gap or under 0.25 eV in r²SCAN. A nearly gapless cell's index can be a fifth from the others'.", "check_against_measurements": {"summary": "Against measurements on chalcogenide films and glasses, this method's mean error, and its root-mean-square error in a change, were: density 3% low and 4% (32 cases, and 1 with no value); Young's modulus 14% low and 20% (32 cases); index 7% high and 11% (18 cases); dielectric constant κ 4% high and 24% (8 cases, and 2 with no value); Tauc gap 22% low and 29% (27 cases). Over amorphous materials of all sorts, they were 1% high and 2% for 50 bond lengths, and 1% high and 13% for 53 coordination numbers. Between like materials the Tauc gap did no better than predicting no change. There were too few cases to judge dielectric constant κ. No formation energy or thermal conductivity was compared.", "properties": {"density": {"bar": "met", "least_change_taken_as_resolved": "10%"}, "Young's modulus": {"bar": "missed, with an error in a change of 20%, against a bar of 13% and 44% for predicting no change", "least_change_taken_as_resolved": "22%"}, "refractive index": {"bar": "missed, with an error in a change of 11%, against a bar of 3.5% and 22% for predicting no change", "least_change_taken_as_resolved": "13%"}, "mean bond length": {"bar": "missed, with an error in a change of 2.7% among films, against a bar of 2% and 22% for predicting no change", "least_change_taken_as_resolved": "4%"}, "mean coordination number": {"bar": "missed, with an error in a change of 13% (15% among films), against a bar of 10% and 69% for predicting no change", "least_change_taken_as_resolved": "17%"}}, "failed": {"Tauc gap, between like materials": "an error in a change of 29%, against a bar of 9% and 24% for predicting no change"}}, "atoms_in_the_cell": {"Ge": 27, "Sb": 18, "Se": 24, "Te": 27}, "density_g_per_cm3": 5.401, "youngs_modulus_gpa": 26.863, "mean_coordination": 2.875, "mean_bond_length_angstrom": 2.683, "formation_energy_ev_per_atom": -0.05, "refractive_index": 4.407, "tauc_gap_ev": 0.728, "bulk_modulus_gpa": 20.595, "shear_modulus_gpa": 10.472, "hse06_gap_between_levels_at_gamma_ev": 0.858, "failures": ["It gave no response to a field. Its Born charges missed their sum rule by over 0.1 e an atom, as a stalled run's can, and it is left out."], "structure_from_the_learned_potential": {"cubic_cell_side_angstrom": 14.205, "positions_angstrom": {"Ge": [[8.3, 7.376, 12.002], [8.997, 4.865, 0.792], [9.118, 1.051, 1.374], [8.849, 8.48, 1.317], [8.786, 9.765, 11.298], [4.151, 1.13, 11.145], [12.155, 7.768, 13.23], [5.154, 3.96, 9.14], [10.997, 4.288, 11.353], [3.885, 9.316, 13.239], [0.918, 4.317, 0.619], [10.344, 6.641, 4.437], [1.538, 6.945, 0.513], [0.556, 1.083, 5.314], [9.97, 4.577, 3.036], [5.752, 12.108, 11.232], [0.812, 12.102, 1.669], [0.667, 9.689, 0.824], [6.823, 11.805, 2.525], [2.645, 6.936, 9.685], [0.637, 13.094, 8.212], [7.796, 13.377, 12.157], [11.671, 11.967, 8.527], [3.789, 8.539, 2.525], [9.765, 6.903, 13.887], [1.575, 9.823, 12.299], [2.682, 1.673, 9.205]], "Sb": [[5.995, 0.442, 7.303], [7.38, 9.711, 4.277], [12.757, 2.553, 8.254], [10.7, 11.89, 1.723], [5.377, 1.714, 3.408], [0.485, 6.342, 4.022], [3.764, 3.32, 5.285], [8.522, 11.31, 7.585], [0.852, 3.919, 11.133], [10.34, 1.773, 4.906], [4.627, 7.002, 5.985], [6.029, 5.957, 12.15], [0.273, 9.421, 8.379], [6.63, 2.944, 13.279], [13.088, 0.804, 1.179], [3.273, 0.682, 1.625], [10.231, 7.688, 8.247], [8.837, 2.725, 8.462]], "Se": [[10.537, 1.996, 10.31], [8.644, 0.516, 7.027], [11.866, 3.179, 3.168], [2.71, 3.959, 8.649], [6.631, 4.612, 1.159], [4.324, 7.006, 13.818], [0.589, 1.386, 10.285], [8.358, 3.27, 4.18], [4.138, 5.592, 3.872], [4.142, 10.528, 1.085], [10.734, 13.89, 14.158], [2.559, 12.903, 3.152], [10.739, 3.663, 6.843], [5.555, 13.722, 4.854], [9.641, 12.488, 9.625], [12.557, 9.931, 0.111], [5.921, 3.651, 6.763], [0.551, 13.595, 13.996], [11.191, 10.224, 6.984], [5.665, 9.75, 11.656], [6.971, 7.743, 2.614], [0.12, 3.246, 6.226], [9.498, 2.997, 13.623], [8.05, 9.075, 8.906]], "Te": [[0.62, 7.249, 12.22], [13.207, 6.047, 1.607], [8.433, 6.684, 6.152], [1.952, 7.034, 6.996], [1.245, 2.469, 2.659], [2.742, 9.649, 9.75], [1.06, 11.19, 6.41], [5.338, 6.676, 9.42], [8.174, 10.815, 0.328], [6.682, 0.213, 0.268], [3.607, 2.891, 12.967], [4.576, 9.703, 4.961], [13.032, 5.202, 9.518], [8.914, 5.639, 10.048], [5.722, 11.929, 8.478], [13.043, 12.895, 3.28], [3.365, 12.969, 11.854], [13.277, 3.184, 13.281], [1.074, 9.084, 3.497], [11.356, 8.903, 10.901], [12.535, 13.966, 6.931], [12.55, 6.736, 5.832], [2.807, 0.333, 6.996], [10.603, 8.96, 3.224], [6.751, 1.168, 10.601], [9.006, 13.116, 3.628], [13.539, 11.585, 10.278]]}}, "structure_relaxed_by_dft": {"cubic_cell_side_angstrom": 14.291, "positions_angstrom": {"Ge": [[8.262, 7.453, 12.013], [8.96, 4.926, 0.801], [9.186, 1.16, 1.294], [8.815, 8.534, 1.371], [8.991, 9.822, 11.35], [4.164, 1.184, 11.173], [12.213, 7.503, 13.453], [5.159, 3.999, 9.108], [11.109, 4.336, 11.377], [3.966, 9.417, 13.321], [1.01, 4.339, 0.639], [10.358, 6.692, 4.498], [1.506, 7.162, 0.585], [0.593, 1.053, 5.347], [9.968, 4.654, 3.035], [5.84, 12.201, 11.196], [0.751, 12.15, 1.701], [0.544, 9.728, 0.845], [6.808, 11.981, 2.56], [2.625, 6.92, 9.767], [0.774, 13.164, 8.402], [7.862, 13.516, 12.131], [11.832, 12.077, 8.663], [3.625, 8.625, 2.517], [9.674, 6.981, 13.971], [1.632, 9.854, 12.414], [2.674, 1.749, 9.25]], "Sb": [[6.072, 0.422, 7.344], [7.375, 9.845, 4.317], [12.947, 2.622, 8.251], [10.699, 11.992, 1.676], [5.379, 1.658, 3.454], [0.515, 6.383, 4.148], [3.763, 3.334, 5.282], [8.744, 11.306, 7.584], [0.845, 4.011, 11.249], [10.531, 1.837, 4.899], [4.559, 7.045, 5.997], [6.02, 6.029, 12.104], [0.204, 9.498, 8.544], [6.635, 2.999, 13.333], [13.146, 0.806, 1.135], [3.236, 0.6, 1.689], [10.286, 7.581, 8.406], [8.997, 2.671, 8.462]], "Se": [[10.704, 2.008, 10.328], [8.744, 0.492, 6.994], [11.918, 3.29, 3.126], [2.716, 4.007, 8.59], [6.611, 4.476, 1.234], [4.492, 7.109, 13.889], [0.601, 1.47, 10.433], [8.449, 3.178, 4.174], [4.13, 5.612, 3.866], [4.106, 10.624, 1.104], [10.793, 13.979, 14.197], [2.523, 12.901, 3.21], [10.866, 3.698, 6.881], [5.579, 13.762, 4.922], [9.728, 12.539, 9.675], [12.554, 9.835, 0.044], [5.94, 3.588, 6.744], [0.564, 13.654, 14.096], [11.413, 10.328, 7.122], [5.753, 9.859, 11.758], [6.996, 7.809, 2.727], [0.1, 3.288, 6.106], [9.558, 3.079, 13.684], [8.171, 9.122, 8.989]], "Te": [[0.68, 7.314, 12.349], [13.36, 6.127, 1.633], [8.456, 6.7, 6.241], [1.881, 7.041, 7.028], [1.236, 2.438, 2.7], [2.718, 9.649, 9.881], [1.085, 11.26, 6.569], [5.323, 6.739, 9.377], [8.127, 10.88, 0.398], [6.744, 0.248, 0.172], [3.629, 2.9, 13.1], [4.542, 9.735, 4.906], [13.137, 5.302, 9.569], [8.952, 5.633, 10.127], [5.907, 11.943, 8.474], [13.082, 13.025, 3.283], [3.404, 13.055, 11.703], [13.357, 3.241, 13.372], [0.962, 9.164, 3.582], [11.462, 8.72, 11.048], [12.742, 14.069, 7.035], [12.601, 6.835, 5.874], [2.811, 0.345, 7.059], [10.635, 9.001, 3.238], [6.757, 1.188, 10.602], [9.08, 13.265, 3.61], [13.647, 11.61, 10.447]]}}, "run_times": ["melt and quench on a learned NEP in LAMMPS, and an anneal on PET-MAD-S 1.6, 6 runs (96 to 104 atoms): 1,160 to 1,244 s each on 4 vCPUs (AMD EPYC).", "r²SCAN+rVV10 relaxation in VASP, 6 runs (96 to 104 atoms): 323 to 977 s each on 16 vCPUs (AMD EPYC, Intel Xeon).", "r²SCAN response to a field in VASP, 4 runs (96 to 104 atoms): 2,041 to 4,642 s each on 16 vCPUs (AMD EPYC).", "r²SCAN+rVV10 force constants in VASP, 3 runs (96 to 104 atoms): 436 to 669 s each on 16 vCPUs (AMD EPYC).", "r²SCAN+rVV10 elastic constants in VASP, 6 runs (96 to 104 atoms): 648 to 1,070 s each on 16 vCPUs (AMD EPYC).", "HSE06 levels in VASP, 4 runs (96 to 104 atoms): 162 to 263 s each on 16 vCPUs (AMD EPYC, Intel Xeon).", "r²SCAN optical spectrum in VASP, 4 runs (96 to 104 atoms): 376 to 781 s each on 16 vCPUs (AMD EPYC, Intel Xeon)."]}